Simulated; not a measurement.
{"formula": "BaSrSnO4", "space_group": "Cmcm", "property": "effective masses", "method": {"name": "r²SCAN without spin–orbit coupling or phonons, as the bare bands' conductivity masses, averaged over each edge's carriers at 300 K", "program": "The DFT code and BoltzTraP2 26.3.1", "known_error": "In our tests against HSE06 with spin–orbit coupling, r²SCAN's mean masses were 8% off for the electrons of 12 semiconductors and 13% off for the holes of nine, which were mostly too light."}, "notes": ["A carrier's mass is the harmonic mean over directions.", "The distance to the next band is the least at one k-point, among the states within 0.1 eV of the edge.", "The remaining notes are on the crystal's structure and ground state.", "The gap in r²SCAN is typically 20 to 30% too narrow, by our tests."], "values": {"electron_mass_mₑ": 0.39, "electron_masses_by_direction_mₑ": {"along c": 0.37, "along a": 0.37, "along b": 0.42}, "electron_density_of_states_mass_mₑ": 0.38, "effective_density_of_conduction_states_at_300_K_per_cm3": 5.9e+18, "conduction_bottom_at": "Γ", "distance_to_the_next_conduction_band_eV": 1.53, "hole_mass_mₑ": 2.2, "hole_masses_by_direction_mₑ": {"along b": 1.4, "along c": 2.7, "along a": 3.4}, "hole_density_of_states_mass_mₑ": 5.0, "effective_density_of_valence_states_at_300_K_per_cm3": 2.8e+20, "valence_top_at": "Γ", "distance_to_the_next_valence_band_eV": 0.0}, "structure": {"cell": {"a": 5.811, "b": 12.981, "c": 5.814}, "sites": [["Ba", "4c", 0, 0.1009, 0.25], ["Sr", "4c", 0, 0.3935, 0.25], ["Sn", "4c", 0, 0.7478, 0.25], ["O", "4c", 0, 0.5872, 0.25], ["O", "4c", 0, 0.9057, 0.25], ["O", "8d", 0.25, 0.25, 0]], "relaxed_in": "r²SCAN", "starting_structure": "a calculated one from the Alexandria database"}, "ground_state": {"method": "r²SCAN", "program": "dft", "energy_above_hull_meV_per_atom": 18, "magnetic_order": "none"}, "run_times": {"this_property": ["r²SCAN single point with band energies, 2 runs (14 atoms, 48 k-points): 10 s (bands at 4 k-points) and 19 s (bands at 60 k-points) on 4 vCPUs (AMD EPYC).", "r²SCAN single point with band energies, 4 runs (14 atoms, 48 k-points): from 10 s to 20 s (both of those: bands at 320 k-points) on 16 vCPUs (AMD EPYC), summing to 62 s.", "BoltzTraP2, band interpolation and Boltzmann transport (14 atoms, 9 bands, 569 irreducible k-points): 55 s on 4 vCPUs (AMD EPYC).", "Together these used 22 vCPU-minutes."]}}